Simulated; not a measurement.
{"material": "amorphous HfAl₂O₅", "defect": "Mg in place of Hf", "method": "These results are calculated by density functional theory, in the hybrid HSE06 unless a key names another functional. The film is modelled by 6 periodic cells, with no surface, which were chosen from 8 for a low energy and a wide gap. First the learned potential PET-MAD-S 1.6 quenched them from the melt at about 70 K/ps, with springs to keep hot anions from pairing. r²SCAN then aged each by keeping whichever of over 100 local disturbances lowered it, and r²SCAN+rVV10 relaxed it to zero stress. Plain r²SCAN then relaxed its atoms once more. Each site is a random Hf atom of a cell. The film only relaxes about the defect, and isn't melted or annealed with it, so an impurity that was there during growth may be bonded otherwise. Our plane-wave PAW DFT code relaxed each charge at fixed volume and spin, first in r²SCAN (500 eV) from distorted starts and from the neighbouring charges' structures, and then in HSE06 (450 eV) from the best of those, at the k-point (¼, ¼, ¼), with Γ too for the band edges. Spin–orbit coupling and zero-point motion are left out. Charged cells have Kumagai and Oba's correction, and vertical levels that of Gake et al., both in our own code, with the film's dielectric constants from perturbation theory in r²SCAN, at Γ in one to three of its cells.", "known_error": "In our tests, mostly on vacancies, H and main-group guests in oxides and nitrides, a site's thermodynamic level in HSE06 moved by 0.05 eV in VASP at the same structures (root mean square), by 0.2 in a cell four times as large, and by 0.2 with 60% more starts, which moved a mean of six sites by 0.1. Most hardly moved, and a few by 1 eV or more. Those starts moved HSE06's vertical levels by 0.4 eV, and formation energies in both HSE06 and r²SCAN by 0.2, apart from two sites in Si₃N₄. Where we compared them, HSE06's gaps of such cells lay from about 1.5 eV under measured ones (SiO₂ and AlN) to about 1 over (Nb₂O₅), so whether a level near an edge is in a real film's gap isn't settled.", "check_against_measurements": "In HSE06, eleven vertical levels in amorphous oxides were 0.9 eV from measured absorption, photoemission and detrapping energies (root mean square), which misses our bar of 0.6, though an absorption also has the attraction that these leave out. The error in a change was 1.2 eV, against 2.1 for predicting none. HSE06's thermodynamic levels in two silicate glasses failed against redox potentials in melts: under 80% of pairs were in order, and changes were worse than predicting none. A melt compensates each charge and these cells don't, and the errors follow the defect's charge, by about 1 eV for each unit.", "definitions": "A level is the Fermi level at which two relaxed charges are equal in energy, whatever barrier lies between them. A vertical level keeps the atoms of its first charge, and has no attraction between electron and hole. Each method's edges are its own highest filled and lowest empty levels of the same cell with nothing added. They can be tail states, and they and the film's own traps can lie on the miscoordinated atoms that a fast quench leaves. U is the level at which a charge gains an electron less that at which it loses one. It is given only at sites where every carrier is on or beside the defect, and the spin on the Mg changes in both steps with no bond between anions made or broken, so its mean needn't be the difference of the mean levels. A carrier counts as spread if under about half of it lies in a sphere of 15 atoms' volume. So small a cell can't hold a shallow, hydrogen-like state. A state with no unpaired electron is spin-restricted. Each method has its own state of each charge, which is the lowest that it found, except that one with a spread carrier has to be 0.7 eV lower to count, and one with a carrier trapped elsewhere 0.5 eV. Charges that weren't tried can be lower, as the film itself can trap further carriers. A bond is any contact within 0.45 Å of the covalent radii's sum that no third atom bridges at over 80°. Formation energies have the Fermi level at the method's own valence edge, and exchange atoms with hcp Mg and hcp Hf. They leave out what the glass itself gained, where undoing the defect shows a gain. If the Mg held all the change, its formal valence would be the charge plus 4. An atom's spin or share is that in its Voronoi cell.", "charges_tried": ["0", "−1", "−2"], "site": "2 of 6", "place_angstrom": [3.79, 6.57, 0.07], "bonds_of_the_Hf_that_was_there_in_r2scan": "O at 1.95, O at 1.95, O at 2.07, O at 2.11, O at 2.18, O at 2.48 Å", "the_host_cells_atoms_by_number_of_bonds_in_r2scan": {"Al": {"4": 13, "5": 8, "6": 7}, "Hf": {"6": 6, "7": 7, "8": 1}, "O": {"2": 2, "3": 49, "4": 19}}, "structure_before_relaxing_made_from_the_r2scan_host": {"lattice_angstrom": [[10.732, -0.236, -0.228], [-0.23, 10.615, 0.02], [-0.227, 0.023, 10.949]], "positions_angstrom": {"Al1": [4.7, 9.43, 9.65], "Al2": [2.92, 1.14, 8.83], "Al3": [5.49, 3.4, 0.52], "Al4": [5.31, 6.59, 3.25], "Al5": [2.24, 4.52, 8.93], "Al6": [5.73, 9.26, 7.14], "Al7": [6.22, 8.2, 0.74], "Al8": [2.58, 7.55, 4.81], "Al9": [5.25, 9.54, 4.17], "Al10": [9.05, 7.23, 0.06], "Al11": [7.95, 2.32, 3.15], "Al12": [4.5, 2.11, 3.25], "Al13": [7.86, 7.38, 3.32], "Al14": [5.04, 6.18, 6.59], "Al15": [5.91, 1.43, 9.15], "Al16": [9.43, 2.27, 7.7], "Al17": [-0.6, 1.37, 5.15], "Al18": [4.65, 0.27, 1.13], "Al19": [2.67, 4.89, 3.55], "Al20": [5.08, 3.78, 8.22], "Al21": [10.55, 3.86, 3.59], "Al22": [0.62, 2.43, 10.45], "Al23": [8.09, 4.91, 1.52], "Al24": [1.06, 1.83, 2.57], "Al25": [8.66, 4.99, 9.36], "Al26": [5.43, 4.01, 4.84], "Al27": [6.66, 6.83, 8.88], "Al28": [0.74, 5.28, 6.14], "Hf29": [8.53, -0.19, 9.1], "Hf30": [0.55, 10.45, 7.16], "Hf31": [2.9, 3.01, 6.3], "Hf32": [6.69, 1.67, 5.87], "Hf33": [2.6, 7.97, 8.03], "Hf34": [10.46, 7.96, 4.89], "Hf35": [9.47, 9.7, 1.72], "Hf36": [1.23, 9.52, 10.48], "Hf37": [2.37, 10.08, 3.18], "Hf38": [0.43, 5.35, 0.76], "Hf39": [8.85, 2.06, 0.38], "Hf40": [9.8, 7.6, 8.19], "Hf41": [8.47, 5.2, 6.17], "O42": [7.37, 1.32, 10.04], "O43": [5.61, 3.12, 9.79], "O44": [8.56, 1.0, 2.12], "O45": [9.34, 3.96, -0.15], "O46": [6.26, 10.12, 8.63], "O47": [1.96, 6.53, 0.77], "O48": [9.52, 6.05, 1.44], "O49": [4.96, 7.33, 1.59], "O50": [9.13, 8.64, 3.42], "O51": [10.24, 9.81, 8.72], "O52": [1.07, 6.51, 4.94], "O53": [5.51, 7.72, 10.0], "O54": [2.69, 1.59, 3.19], "O55": [4.2, 3.96, 3.42], "O56": [10.38, 6.22, 6.79], "O57": [1.9, 4.11, 4.96], "O58": [4.45, 4.78, 0.48], "O59": [4.18, 9.16, 7.9], "O60": [0.35, -0.11, 5.1], "O61": [10.02, 4.21, 5.24], "O62": [8.95, 3.92, 7.9], "O63": [4.89, 0.15, 2.99], "O64": [1.16, 4.1, 10.24], "O65": [5.64, 5.45, 8.22], "O66": [8.44, 1.53, 4.71], "O67": [5.61, 9.82, 0.44], "O68": [3.46, 6.46, 3.61], "O69": [-0.24, 8.7, 0.62], "O70": [7.01, 5.95, 2.56], "O71": [1.09, 4.65, 2.64], "O72": [3.33, 3.12, 8.55], "O73": [2.4, 1.25, 7.08], "O74": [1.44, 8.68, 6.45], "O75": [8.18, 8.29, 9.41], "O76": [8.15, 6.2, 7.97], "O77": [7.16, 3.35, 1.19], "O78": [6.3, 2.51, 3.73], "O79": [7.91, 8.2, 1.21], "O80": [7.03, 3.76, 5.82], "O81": [9.57, 8.8, 6.56], "O82": [0.73, 0.12, 2.37], "O83": [0.29, 2.5, 1.15], "O84": [4.73, 2.02, 1.36], "O85": [9.45, 0.06, -0.01], "O86": [5.92, 10.25, 5.67], "O87": [3.42, 6.95, 6.39], "O88": [2.99, 6.09, 9.05], "O89": [5.65, 2.14, 7.56], "O90": [9.93, 6.18, 9.88], "O91": [-0.16, 1.77, 6.82], "O92": [1.49, 4.33, 7.38], "O93": [4.53, 2.18, 5.2], "O94": [6.24, 8.18, 3.67], "O95": [9.89, 1.83, 9.33], "O96": [4.4, 0.63, 9.7], "O97": [8.98, 3.76, 2.75], "O98": [2.82, 10.04, 1.22], "O99": [1.99, 10.06, 8.61], "O100": [8.11, 1.12, 7.39], "O101": [6.15, 7.59, 7.14], "O102": [7.46, 5.95, 10.43], "O103": [1.76, 1.18, 10.21], "O104": [3.13, 8.56, 10.18], "O105": [1.31, 8.53, 3.74], "O106": [0.9, 7.92, 9.18], "O107": [0.13, 2.37, 3.92], "O108": [3.63, 9.02, 4.52], "O109": [5.69, 5.81, 4.9], "O110": [8.69, 6.62, 4.74], "O111": [4.43, 4.34, 6.48], "Mg112": [3.79, 6.57, 0.07]}}, "gap_in_hse06_ev": 5.89, "gap_in_r2scan_ev": 4.81, "levels": [{"charges": "0/−1", "above_valence_edge_in_hse06_ev": 1.51, "below_conduction_edge_in_hse06_ev": 4.38, "above_valence_edge_in_r2scan_ev": 1.02, "notes_on_hse06": ["Here the spin changes on the atoms beside the Mg, and hardly on the Mg itself."]}, {"charges": "−1/−2", "above_valence_edge_in_hse06_ev": 1.72, "below_conduction_edge_in_hse06_ev": 4.16, "above_valence_edge_in_r2scan_ev": 0.94, "notes_on_hse06": ["Here the spin changes on the atoms beside the Mg, and hardly on the Mg itself."]}], "vertical_levels": [{"from_charge": "−1", "to_charge": "−2", "above_valence_edge_in_hse06_ev": 3.43, "below_conduction_edge_in_hse06_ev": 2.45}], "states_in_hse06": [{"charge": "0", "unpaired_electrons": 0, "carriers": "on or beside the defect", "lowest_of_the_charges_tried_at_fermi_levels": "below 1.51 eV", "formation_energy_in_r2scan_ev": 6.57, "bonds_of_the_added_Mg": "O at 1.92, O at 2.01, O at 2.01, O at 2.03, O at 2.10 Å", "new_bonds_between_anions": ["O58–O88 at 1.48 Å"], "other_minima": [{"uncorrected_energy_over_this_in_hse06_ev": -0.35, "unpaired_electrons": 2, "carriers": "some trapped elsewhere in the film"}, {"uncorrected_energy_over_this_in_hse06_ev": -0.32, "unpaired_electrons": 2, "carriers": "some trapped elsewhere in the film"}, {"uncorrected_energy_over_this_in_hse06_ev": -0.29, "unpaired_electrons": 0, "carriers": "some trapped elsewhere in the film"}, {"uncorrected_energy_over_this_in_hse06_ev": 0.64, "unpaired_electrons": 2, "carriers": "some trapped elsewhere in the film"}], "unpaired_electrons_tried_in_either_method": [0, 2], "starts": {"HSE06": 6, "r²SCAN": 26}, "largest_force_ev_per_angstrom": 0.05, "relaxed_positions_of_atoms_that_moved_over_0.15_angstrom": {"Al5": [2.3, 3.94, 9.19], "Al22": [0.46, 2.7, 10.5], "Al28": [0.84, 5.24, 6.27], "Hf33": [2.6, 8.19, 7.91], "Hf36": [1.34, 8.9, 10.71], "Hf38": [0.46, 5.65, 0.79], "O47": [1.86, 7.01, 0.66], "O51": [10.04, 9.75, 8.6], "O52": [1.11, 6.57, 5.11], "O56": [10.37, 6.08, 6.9], "O58": [4.1, 4.6, 0.4], "O59": [4.09, 9.46, 7.82], "O60": [0.2, -0.06, 5.19], "O64": [0.95, 4.39, 10.34], "O72": [3.58, 2.94, 8.3], "O74": [1.44, 8.88, 6.48], "O81": [9.55, 8.67, 6.49], "O88": [3.57, 5.03, 9.97], "O89": [5.86, 2.22, 7.58], "O92": [1.72, 4.38, 7.56], "O99": [1.77, 10.19, 9.01], "O103": [1.93, 2.21, 9.82], "O104": [3.23, 8.33, 9.97], "O106": [0.95, 7.78, 9.02]}}, {"charge": "−1", "unpaired_electrons": 1, "carriers": "on or beside the defect", "lowest_of_the_charges_tried_at_fermi_levels": "above 1.51 eV and below 1.72 eV", "formation_energy_in_r2scan_ev": 7.59, "correction_included_in_hse06_ev": 0.36, "bonds_of_the_added_Mg": "O at 1.98, O at 2.04, O at 2.06, O at 2.07, O at 2.09 Å", "atoms_with_most_spin": [{"atom": "O58", "spin": 0.89, "from_the_added_atom_angstrom": 2.1, "bonds": "Al at 1.80, Mg at 2.09 Å"}], "other_minima": [{"uncorrected_energy_over_this_in_hse06_ev": -0.36, "unpaired_electrons": 1, "carriers": "some trapped elsewhere in the film"}, {"uncorrected_energy_over_this_in_hse06_ev": 0.07, "unpaired_electrons": 1}, {"uncorrected_energy_over_this_in_hse06_ev": 0.8, "unpaired_electrons": 1}], "unpaired_electrons_tried_in_either_method": [1], "starts": {"HSE06": 5, "r²SCAN": 16}, "largest_force_ev_per_angstrom": 0.03, "relaxed_positions_of_atoms_that_moved_over_0.15_angstrom": {"Al2": [2.85, 1.35, 9.06], "Al5": [2.23, 4.34, 9.1], "Al6": [5.5, 9.31, 7.1], "Al10": [8.86, 7.27, 0.0], "Al13": [7.95, 7.25, 3.14], "Al22": [0.52, 2.88, 10.55], "Hf29": [8.38, -0.23, 9.05], "Hf30": [0.67, 10.56, 7.33], "Hf33": [2.59, 7.72, 8.14], "Hf36": [1.31, 9.07, 10.8], "Hf38": [0.45, 5.84, 0.84], "Hf40": [9.7, 7.64, 8.07], "O45": [9.22, 4.02, -0.04], "O46": [6.09, 10.2, 8.55], "O47": [1.88, 7.12, 0.78], "O48": [9.37, 6.16, 1.49], "O51": [9.88, 9.81, 8.29], "O53": [5.52, 7.82, 9.89], "O59": [3.94, 9.24, 7.87], "O60": [0.21, -0.15, 5.34], "O64": [0.9, 4.6, 10.39], "O69": [-0.38, 8.64, 0.65], "O72": [3.55, 3.26, 8.34], "O73": [2.53, 1.2, 7.27], "O74": [1.29, 8.71, 6.74], "O81": [9.14, 8.38, 6.35], "O88": [2.93, 5.97, 9.16], "O89": [5.79, 2.25, 7.58], "O90": [9.8, 6.29, 9.89], "O95": [9.93, 1.95, 9.42], "O99": [1.5, 10.61, 9.41], "O101": [6.03, 7.67, 7.09], "O103": [2.1, 2.59, 10.01], "O105": [1.38, 8.56, 3.88], "O110": [8.78, 6.43, 4.54], "O111": [4.51, 4.36, 6.32]}}, {"charge": "−2", "unpaired_electrons": 0, "lowest_of_the_charges_tried_at_fermi_levels": "above 1.72 eV", "formation_energy_in_r2scan_ev": 8.53, "correction_included_in_hse06_ev": 0.97, "bonds_of_the_added_Mg": "O at 1.96, O at 2.06, O at 2.07, O at 2.08, O at 2.12 Å", "other_minima": [{"uncorrected_energy_over_this_in_hse06_ev": 0.25, "unpaired_electrons": 0}], "unpaired_electrons_tried_in_either_method": [0], "starts": {"HSE06": 2, "r²SCAN": 10}, "largest_force_ev_per_angstrom": 0.052, "relaxed_positions_of_atoms_that_moved_over_0.15_angstrom": {"Al2": [2.89, 1.36, 9.13], "Al5": [2.72, 4.31, 9.8], "Al6": [5.5, 9.3, 7.11], "Al10": [8.87, 7.25, 0.01], "Al13": [7.96, 7.26, 3.16], "Al22": [0.57, 2.87, 10.59], "Hf30": [0.72, 10.56, 7.37], "Hf31": [2.84, 3.11, 6.54], "Hf33": [2.59, 7.69, 8.18], "Hf36": [1.33, 9.06, 10.83], "Hf38": [0.46, 5.86, 0.87], "O46": [6.12, 10.18, 8.56], "O47": [1.9, 7.13, 0.83], "O48": [9.37, 6.14, 1.5], "O49": [4.96, 7.17, 1.53], "O51": [9.92, 9.81, 8.3], "O58": [4.12, 4.57, 0.23], "O59": [3.94, 9.22, 7.9], "O60": [0.24, -0.16, 5.37], "O64": [1.03, 4.57, 10.54], "O69": [-0.37, 8.61, 0.68], "O72": [3.55, 3.26, 8.52], "O73": [2.56, 1.23, 7.34], "O74": [1.26, 8.7, 6.79], "O81": [9.12, 8.39, 6.37], "O88": [2.94, 6.0, 9.17], "O91": [-0.06, 1.86, 6.9], "O95": [9.99, 1.98, 9.43], "O99": [1.54, 10.59, 9.42], "O103": [2.19, 2.46, 10.28], "O105": [1.4, 8.58, 3.91], "O110": [8.77, 6.44, 4.56]}}]}